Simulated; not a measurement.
{"formula": "HfTi3O8", "space_group": "P-1", "property": "point defect", "of": {"defect": "Nb on Ti's site", "site": ["Ti", "2i", 0.2372, 0.7901, 0.0265]}, "method": {"name": "HSE06 supercell at one k-point, with the atoms held where r²SCAN left them after a search in PBEsol, and corrected for its size", "program": "VASP 6.6.1, with our DFT code for the band gap and the permittivities, and pydefect 0.10.1 for the correction", "known_error": "Twenty donors' levels were 0.13 eV from measured ones on average, but the eight deeper than 0.1 eV were 0.3 off and the worst 1.2."}, "notes": ["Where Nb has a partly filled d or f shell, its levels are less sure, since its structures and spins are r²SCAN's, and a hybrid too can misplace such a shell.", "Only the nearest neighbours are listed, so longer bonds may be left out.", "In such a compound of Ti, HSE06's gap may be too wide as well as too narrow, and the levels' depths err with it.", "The remaining notes are on the crystal's structure and ground state.", "The gap in r²SCAN is typically 20 to 30% too narrow, by our tests."], "caution": "Some of these results are doubtful; see the notes after them.", "structure": {"cell": {"a": 4.891, "b": 5.16, "c": 9.853, "alpha": 91.16, "beta": 90.99, "gamma": 99.23}, "sites": [["Hf", "2i", 0.2148, 0.2923, 0.228], ["Ti", "2i", 0.2172, 0.2761, 0.7245], ["Ti", "2i", 0.2349, 0.7904, 0.5234], ["Ti", "2i", 0.2372, 0.7901, 0.0265], ["O", "2i", 0.0377, 0.0412, 0.3764], ["O", "2i", 0.0461, 0.0427, 0.8702], ["O", "2i", 0.0598, 0.5562, 0.3781], ["O", "2i", 0.0687, 0.5327, 0.881], ["O", "2i", 0.4231, 0.6312, 0.6524], ["O", "2i", 0.4411, 0.1368, 0.5934], ["O", "2i", 0.4409, 0.6567, 0.1605], ["O", "2i", 0.4441, 0.1448, 0.0863]], "relaxed_in": "r²SCAN", "starting_structure": "an ordered model of a disordered alloy, made by putting other elements into a structure from the Materials Project or the Crystallography Open Database and relaxing it with the learned potential PET-OMat"}, "values": {"host_band_gap_eV": 4.06, "stable_charges": null, "transition_levels": [{"charges": "+1/0", "above_valence_band_eV": null, "below_conduction_band_eV": null}]}, "ground_state": {"method": "r²SCAN", "program": "our DFT code", "energy_above_hull_meV_per_atom": 50, "magnetic_order": "none"}, "notes_on_the_results": {"notes": ["Charges from +1 to −1 were calculated, in a supercell of 96 atoms whose images lie 10.3 Å apart. There, at one mean-value k-point, away from Γ, VASP relaxed ten defect structures with PBEsol, and then, with r²SCAN, the best at each charge that the defect held. A relaxation stops, often at its first step in the second functional, once it is predicted to gain under 4 meV more in the first or 8 meV in the second, and that gain is counted. One that runs out of steps may have up to 50 meV left. The size correction (after Kumagai and Oba) uses a static permittivity of 20 to 37 by axis. Of three sites it is on the one that is lowest at a charge of +1, by 0.08 and 0.20 eV in PBEsol. Its other charges were started only there, and on another site its levels may differ.", "VASP then ran HSE06 on two of the defect's structures and on the perfect cell, with the atoms held. Those are the states that were stable in r²SCAN or might become so, and the hybrid hasn't tested any other charge. The valence-band top is the perfect cell's highest level, moved by r²SCAN's step from its k-point to the true top, and the gap of 4.1 eV is HSE06's by our DFT code. These values leave out spin–orbit coupling, which hardly changes the ground state's gap.", "The study in r²SCAN has these doubts. An electron traps itself beside it by 0.47 eV, and in the perfect crystal by 0.32 eV, so the defect hardly binds it, and the energy and levels at a charge of 0 aren't counted. The hybrid ran only on its structures, so a level beside a charge of 0 isn't settled here either.", "As the Fermi level rises through the gap, the defect's charge seems to go from +1 to 0. (+1/0) isn't settled, and came out 3.38 eV above the valence-band top and 0.68 eV below the conduction-band bottom. No negative state was found to be stable in the gap (but no starting structure put a second electron into the first one's distortion).", "Counting from the valence-band top, the study from r²SCAN's energies, in the same gap, has (+1/0) at 3.59 eV. That study's energy at a charge of 0 isn't plain r²SCAN's, whose self-interaction tends to spread a carrier. The trapped electron's energy is taken from its orbital, as calculated in the same structure without that carrier. Not all of that study's levels are settled.", "At a charge of +1, it has 7 O at 1.92 to 2.24 Å, where Ti had 7 O at 1.85 to 2.32 Å. At a charge of 0, with one unpaired electron and 83% of the atoms' spin on one Ti, it has 7 O at 1.93 to 2.26 Å, where Ti had 7 O at 1.85 to 2.32 Å.", "With self-interaction taken out, the study in r²SCAN traps an electron 0.47 eV from the conduction-band bottom, at a charge of 0. Methods can differ by half an eV or more on such a carrier, even on one structure."]}, "run_times": {"this_property": ["Our DFT code, r²SCAN single point (24 atoms, 40 k-points): 13 s on 4 vCPUs (AMD EPYC).", "Our DFT code, HSE06 single point with band energies (24 atoms, 50 k-points, bands at 5 k-points): 3.5 min on 16 vCPUs (AMD EPYC).", "Our DFT code, r²SCAN single point with band energies (24 atoms, 96 k-points, bands at 4 k-points): 9 s on 16 vCPUs (AMD EPYC).", "Our DFT code, r²SCAN DFPT Γ-point phonons, permittivity and Born charges with their ground state (24 atoms, 64 k-points, 64-point k-mesh for the density and further k-points of its own for the field's response): 1.7 min on 16 vCPUs (AMD EPYC).", "pydefect, finite-size charge corrections, 18 runs: 2 to 4 s each on 4 vCPUs, summing to 48 s.", "Its runs, timed or not, include those on the perfect crystal, and the semilocal search for the defect's structures."]}}